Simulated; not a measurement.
{"formula": "Ag2BiAlS4", "space_group": "Pmn2_1", "property": "effective masses", "method": {"name": "r²SCAN without spin–orbit coupling or phonons, as the bare bands' conductivity masses, averaged over each edge's carriers at 300 K", "program": "The DFT code and BoltzTraP2 26.3.1", "known_error": "Without spin–orbit coupling, masses in compounds of Tl, Pb, Bi, Po or At can be far off, and in our tests on two lead chalcogenides were about four times the measured ones or more."}, "notes": ["A carrier's mass is the harmonic mean over directions.", "The distance to the next band is the least at one k-point, among the states within 0.1 eV of the edge.", "Spin–orbit coupling on its heavy atoms can change the masses markedly.", "Coordinates of k are in the reciprocal axes of the conventional cell.", "The remaining notes are on the crystal's structure and ground state.", "r²SCAN puts Cu's and Ag's filled d levels too high, so such a compound's gap is typically 0.6 to 1.1 eV too narrow, and can close.", "With spin–orbit coupling a gap in r²SCAN is usually too narrow, so it needn't be nearer the real one than the gap without."], "caution": "Some of these results are doubtful; see the notes after them.", "structure": {"cell": {"a": 8.925, "b": 6.715, "c": 6.375}, "sites": [["Ag", "4b", 0.2522, 0.1902, 0], ["Bi", "2a", 0, 0.2893, 0.4774], ["Al", "2a", 0, 0.6643, 0.9981], ["S", "2a", 0, 0.3439, 0.8862], ["S", "2a", 0, 0.6601, 0.3584], ["S", "4b", 0.2065, 0.8218, 0.8936]], "relaxed_in": "r²SCAN", "starting_structure": "a calculated one from the Alexandria database"}, "values": {"electron_mass_mₑ": 0.57, "electron_masses_by_direction_mₑ": {"along c": 0.36, "along a": 0.64, "along b": 1.1}, "electron_density_of_states_mass_mₑ": 0.96, "effective_density_of_conduction_states_at_300_K_per_cm3": 2.4e+19, "conduction_bottom_at": "near k = (0.01, 0.5, 0.41)", "distance_to_the_next_conduction_band_eV": 0.0, "hole_mass_mₑ": 0.94, "hole_masses_by_direction_mₑ": {"along b": 0.71, "along a": 0.82, "along c": 1.8}, "hole_density_of_states_mass_mₑ": 1.4, "effective_density_of_valence_states_at_300_K_per_cm3": 4e+19, "valence_top_at": "zone-boundary point k = (0, 0.5, 0)", "distance_to_the_next_valence_band_eV": 0.0}, "ground_state": {"method": "r²SCAN", "program": "dft", "energy_above_hull_meV_per_atom": 56, "magnetic_order": "none"}, "notes_on_the_results": {"notes": ["HSE06 puts the valence top at zone-boundary point k = (0.5, 0.5, 0.5), so the holes' masses may differ from these."]}, "run_times": {"this_property": ["r²SCAN single point with band energies, 6 runs (16 atoms, 24 k-points): from 10 s (bands at 36 k-points) to 40 s (bands at 320 k-points) on 16 vCPUs (AMD EPYC), summing to 2.8 min.", "r²SCAN single point with band energies (16 atoms, 24 k-points, bands at 1 k-point): 13 s on 4 vCPUs (AMD EPYC).", "BoltzTraP2, band interpolation and Boltzmann transport (16 atoms, 6 bands, 711 irreducible k-points): 17 s on 4 vCPUs (AMD EPYC).", "Together these used 47 vCPU-minutes."]}}